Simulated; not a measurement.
{"defect": "a vacancy of N", "place": "4.4 Å into the GaN from interface 2, GaN(1-100) under Si₃N₄", "stack": "Si₃N₄ on GaN(1-100)", "series": ["the N vacancy in a stack of Si₃N₄ on GaN(1-100), by its depth at interface 2, GaN(1-100) under Si₃N₄"], "model": "The clean cell has 298 atoms and is 12.7 × 10.4 Å in the plane. It repeats 13 Å of GaN and 11 Å of amorphous Si₃N₄, with no vacuum. In the plane the GaN has r²SCAN's lattice constant (a = 3.184 Å). The film is one small, fully bonded network of about 2.8 g/cm³, which stands in for the glass. 10% of its atoms are H, which its band edges and permittivity leave out. Each face has seven Ga–N and seven N–Si bonds to the film. In r²SCAN the highest filled level, which lies mostly on N in the film, is 0.8 eV over the channel's valence edge. One H bridges Ga and Si. The cell is one of 48 networks that were annealed by switching bonds under a model of springs, with 18 H atoms on chosen sorts of site. The learned potential PET-MAD relaxed the lowest, and r²SCAN chose among eight for a low energy, a clean gap, a small field in the channel and a usual density. The cell was aged until 47 anneals and pushes with PET-MAD proposed nothing that r²SCAN put 0.01 eV lower. r²SCAN then relaxed its atoms and its period. A real interface has many local structures, and this is only one.", "method": "Plane-wave PAW DFT in our DFT code, with waves that fade out about a cutoff of 510 eV and end at 561, the one k-point (¼, ¼, ¼) and 0.01 eV of Gaussian smearing. The meta-GGA r²SCAN and the screened hybrid HSE06 each relaxed all the atoms, at a fixed lattice. The learned potential PET-MAD, which knows no charge, relaxed 86 starts near this site and proposed 28 forms. Rough neutral single points, and then the relaxed states' orbitals, suggested which charges could be stable with the Fermi level between about 0.0 and 3.5 eV on HSE06's scale below. No charge past ±4 was tried, nor past ±2 in a cell that differs from the clean one only by an O atom or an added H. r²SCAN relaxed the likeliest forms, and some that were built by rule, with the charge +3, +2, +1, 0, −1, −2, −3 or −4. In each charge that it held, it also relaxed any new form among the lowest two that another learned potential found from those forms and 32 or more distortions. That search had two rounds, whose starts and forms are counted together, repeats included. The second had more and other distortions, and handed up to twice as many forms to r²SCAN. HSE06 relaxed the lowest of them and further starts, with the charge +2, +1, 0, −1 or −2. Each charge's lowest state was then solved again, in every functional, with a free spin and a search for lower electronic states. A charge counts only if it stays at the defect. Its periodic images are removed by this study's own solution of Komsa and Pasquarello's model, with a Gaussian charge and a fitted dipole between layers of calculated permittivity, lined up at the far atoms. As a check, HSE06 relaxed each state again in a cell of twice the area, without that search. A layer's band edges are calculated apart, in the same functional on a k-mesh, and lined up by the potential at its inner atoms. They are the bulk material's, and lack a thin layer's confinement, though a monolayer's are those of the lone sheet. A crystal's have r²SCAN's shift from spin–orbit coupling, which nothing else has, and a glass's lie in the tails of its bands. No energy has vibrations or temperature.", "known_errors": "Against 10 measured levels of dangling bonds at Si and SiC under SiO₂, HSE06 was 0.58 eV off on average (28% of the gap). That failed our check, as it did no better between like cases than predicting no change. On Si its +1/0 levels were on average 0.31 eV too low (28%), and its 0/−1 levels 0.13 eV too high (12%). On SiC those of a C adatom over a second-layer C, which may not be the measured centre, were 2.01 eV too high (62%). On the hollow site, which was tried afterwards, its +1/0 level was 0.43 eV too low (13%), and its 0/−1 level 0.92 eV too high (28%). Against 46 measured levels of main-group defects in bulk crystals, placed in the middle of such stacks' channels, HSE06 gave a value for 43, and was 0.13 eV off on average (7% of the gap). That missed our marks, but beat predicting no change between like cases. Against 24 measured levels of transition metals placed likewise, HSE06 was 0.18 eV off on average (13% of the gap). That passed our check. Against 9 measured levels in insulators, which are less surely assigned, HSE06 gave a value for 7, and was 0.54 eV off on average (8% of the insulator's calculated gap), mostly too low. That missed our marks, but beat predicting no change between like cases. Against 36 measured valence offsets at insulators, HSE06 was 0.73 eV off on average (36% of their size), mostly too low. That missed our marks, but beat predicting no change between like cases. HSE06's isotropic hyperfine couplings were a median of 22% from 9 measured ones. That missed our marks, but beat predicting no change between like cases. At the nitride's K centre (a dangling bond on Si with three N behind it), HSE06 had the neutral's spin on that Si, as measured, at 6 of 6 sites, and the measured negative U at 2 of 6 sites (with no value at 1). The mean of its two levels was 1.22 eV too low (27% of the gap). This is no independent check. A 4×4 k-mesh moved r²SCAN's formation energies of seven defects by up to 0.03 eV (about 1%) in a stack on Si that is 12 Å wide, and a Si vacancy's by 0.18 eV (about 5%) in one of 11 Å. The search for forms had one round unless the method says two, and it can miss a lower one, above all in a glass. After one round, a harder search put some charge over 0.1 eV lower in r²SCAN in 18 of 70 random defects, by 0.55 eV on average (19% of those formation energies) and up to 1.3. After two, a third round did so in 8 of 50 others, by 0.47 eV on average (23% of those formation energies) and up to 1.0. A state with fewer than two unpaired electrons had our DFT code's light search for lower electronic states, and its standard one lowered none of 180 such states. In 139 defects, VASP's r²SCAN levels on the same structures differed by 0.02 eV on average (0.8% of the first layer's HSE06 gap).", "notes": ["In HSE06 the valence band of amorphous Si₃N₄ reaches into the gap of GaN, to 0.98 eV, so a level or a Fermi level under that lies in that band."], "conventions": "Edges, levels and orbitals count from each functional's own valence edge of GaN, where that layer comes nearest to the defect. A formation energy has the Fermi level there, and exchanges atoms with N₂ molecules. Atoms keep their numbers in the clean stack. The near atoms' places count from the defect's centre, with z across the layers. Each is at its periodic image nearest that, so a bond may cross the cell's edge. An IAO charge is an atom's charge in our DFT code's intrinsic atomic orbitals. A distortion includes any shift of whole layers against each other, which so small a cell can exaggerate.", "the_site_in_the_clean_stack_in_HSE06": {"atoms": [{"atom": "N50", "bonds_angstrom": ["Ga 1.954", "Ga 1.960", "Ga 1.969", "Ga 1.970"], "bond_angles_degrees": [107.7, 108.2, 109.3, 110.3, 110.4, 110.8], "iao_charge": -0.85}], "distances_between_its_neighbours_angstrom": [3.16, 3.18, 3.2, 3.22, 3.23, 3.24]}, "band_edges_eV": {"HSE06": {"GaN": {"valence": 0.0, "conduction": 3.21}, "amorphous Si₃N₄": {"valence": 0.98, "conduction": 5.42}}, "HISS": {"GaN": {"valence": 0.0, "conduction": 4.06}, "amorphous Si₃N₄": {"valence": 0.92, "conduction": 6.19}}, "TASK": {"GaN": {"valence": 0.0, "conduction": 3.11}, "amorphous Si₃N₄": {"valence": 1.04, "conduction": 5.55}}, "r²SCAN": {"GaN": {"valence": 0.0, "conduction": 2.36}, "amorphous Si₃N₄": {"valence": 1.03, "conduction": 4.58}}, "G₀W₀ from HSE06, in the bulk crystal, on HSE06's scale, with no like correction to the defect's levels": {"known_error": "G₀W₀'s edges aren't shown to be better than the hybrids'. It has no vertex terms or vibrations, its gap of Si is 1.41 eV, or 26% over the 1.12 measured at room temperature, and a start from r²SCAN made seven crystals' gaps 6 to 15% narrower.", "GaN": {"valence": -0.8, "conduction": 3.11}}}, "lowest held charges as the Fermi level rises through the gap of GaN": {"HSE06": ["+1", "0", "−1"], "HISS": ["+1", "0", "−1"], "TASK": ["+1", "0", "−1"], "r²SCAN": ["+1", "0"]}, "charge_transition_levels": [{"charges": "+1/0", "eV": {"HSE06": 3.0, "HISS": 3.51, "TASK": 2.6, "r²SCAN": 2.34}, "against GaN": {"in the gap": ["HSE06", "HISS", "TASK", "r²SCAN"]}, "in_HSE06": {"both_charges_can_be_the_lowest": true, "mass_weighted_distortion_angstrom_root_u": 3.0, "from the edges of GaN, eV": {"over_valence": 3.0, "under_conduction": 0.21}, "from the edges of amorphous Si₃N₄, eV": {"over_valence": 2.02, "under_conduction": 2.42}, "at the fixed atoms of charge +1": {"vertical_level_eV": 3.66, "relaxation_energy_eV": 0.66}, "at the fixed atoms of charge 0": {"vertical_level_eV": 2.23, "relaxation_energy_eV": 0.77}, "eV in a cell of twice the area": 3.0}}, {"charges": "0/−1", "eV": {"HSE06": 3.09, "HISS": 3.59, "TASK": 2.66, "r²SCAN": 2.51}, "against GaN": {"in the gap": ["HSE06", "HISS", "TASK"], "over the conduction edge": ["r²SCAN"]}, "in_HSE06": {"both_charges_can_be_the_lowest": true, "mass_weighted_distortion_angstrom_root_u": 3.0, "from the edges of GaN, eV": {"over_valence": 3.09, "under_conduction": 0.12}, "from the edges of amorphous Si₃N₄, eV": {"over_valence": 2.11, "under_conduction": 2.33}, "at the fixed atoms of charge 0": {"vertical_level_eV": 3.79, "relaxation_energy_eV": 0.7}, "at the fixed atoms of charge −1": {"vertical_level_eV": 2.33, "relaxation_energy_eV": 0.76}, "eV in a cell of twice the area": 3.08}}], "U = E(q+1) + E(q−1) − 2E(q), in eV, by q": {"0": {"HSE06": 0.09, "HISS": 0.08, "TASK": 0.06, "r²SCAN": 0.17}}, "charge_states": [{"charge": "+1", "formation_energy_eV": {"HSE06": 1.11, "HISS": 1.11, "r²SCAN": 1.87}, "in_HSE06": {"net_spin_moment_mu_B": 0, "atoms": [{"atom": "Ga49", "bonds_angstrom": {"N40": 1.943, "N39": 1.944, "N71": 1.948}, "bond_angles_degrees": [108.9, 109.1, 111.0], "iao_charge": 0.65, "iao_charge_in_the_clean_stack": 0.84}, {"atom": "Ga33", "bonds_angstrom": {"N62": 1.931, "N35": 1.94, "N18": 1.953}, "bond_angles_degrees": [107.1, 111.6, 114.3], "iao_charge": 0.69, "iao_charge_in_the_clean_stack": 0.85}, {"atom": "Ga65", "bonds_angstrom": {"N84": 1.92, "N83": 1.922, "N67": 1.928}, "bond_angles_degrees": [110.5, 111.2, 111.7], "iao_charge": 0.72, "iao_charge_in_the_clean_stack": 0.85}, {"atom": "Ga34", "bonds_angstrom": {"N23": 1.912, "N55": 1.915, "N36": 1.926}, "bond_angles_degrees": [111.6, 112.4, 113.1], "iao_charge": 0.72, "iao_charge_in_the_clean_stack": 0.84}], "distances_across_the_defect_angstrom": {"Ga49–Ga33": 3.15, "Ga49–Ga65": 3.22, "Ga49–Ga34": 3.27, "Ga33–Ga65": 3.34, "Ga33–Ga34": 3.35, "Ga65–Ga34": 3.4}, "largest_move_of_a_host_atom_angstrom": {"within 5 Å": 0.11, "beyond": 0.07}, "localised_orbitals": [{"eV": 3.48, "spin": "both", "filling": 0.0, "share_on_the_near_atoms": 0.71, "largest_shares": {"Ga65": 0.2, "Ga34": 0.11, "Ga33": 0.09, "Ga49": 0.05}}, {"eV": 3.55, "spin": "both", "filling": 0.0, "share_on_the_near_atoms": 0.55, "largest_shares": {"Ga34": 0.11, "Ga49": 0.09, "Ga65": 0.06, "Ga33": 0.06}}, {"eV": 3.74, "spin": "both", "filling": 0.0, "share_on_the_near_atoms": 0.71, "largest_shares": {"Ga33": 0.17, "Ga49": 0.14, "Ga34": 0.07, "Ga65": 0.06}}], "included_correction_for_periodic_images_eV": 0.11, "near_atoms_angstrom": {"Ga49": [-0.03, -1.92, 0.01], "Ga33": [-1.64, 0.61, -0.96], "Ga65": [-0.02, 0.64, 1.95], "Ga34": [1.71, 0.66, -0.98], "N40": [1.56, -2.57, -0.89], "N35": [-1.63, 2.54, -0.85], "N36": [1.57, 2.58, -0.93], "N39": [-1.6, -2.56, -0.94], "N71": [-0.03, -2.57, 1.85], "N67": [-0.02, 2.57, 1.88], "N62": [-3.19, 0.0, 0.03], "N55": [3.19, 0.0, 0.04], "Ga51": [-0.03, 3.21, 0.03], "N84": [1.58, 0.0, 2.81], "N18": [-1.58, -0.01, -2.81], "N83": [-1.6, -0.01, 2.82], "N23": [1.69, 0.0, -2.78]}}, "change of HSE06's formation energy in a cell of twice the area, eV": 0.0}, {"charge": "0", "formation_energy_eV": {"HSE06": 4.11, "HISS": 4.62, "r²SCAN": 4.21}, "in_HSE06": {"net_spin_moment_mu_B": 1, "atoms": [{"atom": "Ga49", "bonds_angstrom": {"N71": 1.967, "N40": 1.979, "N39": 1.982}, "bond_angles_degrees": [103.7, 108.4, 110.3], "iao_charge": 0.61, "iao_charge_in_the_clean_stack": 0.84}, {"atom": "Ga33", "bonds_angstrom": {"N35": 1.957, "N18": 1.974, "N62": 2.0}, "bond_angles_degrees": [102.6, 109.9, 112.6], "iao_charge": 0.62, "iao_charge_in_the_clean_stack": 0.85}, {"atom": "Ga65", "bonds_angstrom": {"N84": 1.953, "N83": 1.953, "N67": 1.994}, "bond_angles_degrees": [105.8, 106.6, 110.7], "iao_charge": 0.61, "iao_charge_in_the_clean_stack": 0.85}, {"atom": "Ga34", "bonds_angstrom": {"N23": 1.942, "N36": 1.95, "N55": 1.986}, "bond_angles_degrees": [107.0, 108.1, 111.9], "iao_charge": 0.62, "iao_charge_in_the_clean_stack": 0.84}], "distances_across_the_defect_angstrom": {"Ga49–Ga65": 2.95, "Ga33–Ga34": 3.06, "Ga49–Ga33": 3.1, "Ga49–Ga34": 3.18, "Ga33–Ga65": 3.25, "Ga65–Ga34": 3.3}, "largest_move_of_a_host_atom_angstrom": {"within 5 Å": 0.14, "beyond": 0.03}, "hirshfeld_spins": {"Ga65": 0.15, "Ga34": 0.15, "Ga33": 0.13, "Ga49": 0.11}, "hyperfine_couplings_MHz": [{"atom": "Ga65", "isotope": "Ga-69", "isotropic": 931.9, "principal_values": [892.3, 894.9, 1008.5]}, {"atom": "Ga34", "isotope": "Ga-69", "isotropic": 737.1, "principal_values": [701.9, 704.2, 805.3]}, {"atom": "Ga33", "isotope": "Ga-69", "isotropic": 649.5, "principal_values": [619.5, 620.8, 708.2]}, {"atom": "Ga49", "isotope": "Ga-69", "isotropic": 472.3, "principal_values": [448.3, 453.4, 515.1]}], "localised_orbitals": [{"eV": 2.45, "spin": "up", "filling": 1.0, "share_on_the_near_atoms": 0.82, "largest_shares": {"Ga65": 0.14, "Ga34": 0.14, "Ga33": 0.13, "Ga49": 0.11}}, {"eV": 3.64, "spin": "down", "filling": 0.0, "share_on_the_near_atoms": 0.74, "largest_shares": {"Ga34": 0.13, "Ga65": 0.13, "Ga33": 0.12, "Ga49": 0.1}}, {"eV": 3.9, "spin": "up", "filling": 0.0, "share_on_the_near_atoms": 0.46, "largest_shares": {"Ga34": 0.07, "Ga33": 0.07, "Ga49": 0.06, "Ga65": 0.06}}, {"eV": 3.97, "spin": "down", "filling": 0.0, "share_on_the_near_atoms": 0.38, "largest_shares": {"Ga65": 0.06, "Ga33": 0.06, "Ga34": 0.05, "Ga49": 0.05}}], "included_correction_for_periodic_images_eV": 0.0, "near_atoms_angstrom": {"Ga49": [-0.03, -1.86, 0.11], "Ga33": [-1.51, 0.63, -1.01], "Ga65": [-0.02, 0.51, 1.88], "Ga34": [1.55, 0.67, -1.01], "N40": [1.54, -2.55, -0.87], "N67": [-0.02, 2.5, 1.86], "N55": [3.12, 0.02, 0.01], "N62": [-3.13, 0.02, 0.0], "N39": [-1.57, -2.54, -0.93], "N35": [-1.63, 2.58, -0.86], "N36": [1.58, 2.61, -0.94], "Ga51": [-0.02, 3.21, 0.03], "N84": [1.59, -0.02, 2.85], "N71": [-0.02, -2.64, 1.92], "N83": [-1.62, -0.04, 2.86], "N18": [-1.6, 0.0, -2.87], "N23": [1.71, 0.01, -2.84]}}, "change of HSE06's formation energy in a cell of twice the area, eV": 0.0, "higher_forms_without_the_electronic_search": {"r²SCAN": [{"eV_higher": 0.08, "net_spin_moment_mu_B": 1}, {"eV_higher": 0.12, "net_spin_moment_mu_B": 1}]}}, {"charge": "−1", "formation_energy_eV": {"HSE06": 7.2, "HISS": 8.21, "r²SCAN": 6.73}, "in_HSE06": {"net_spin_moment_mu_B": 0, "atoms": [{"atom": "Ga49", "bonds_angstrom": {"N71": 1.991, "N40": 2.026, "N39": 2.032, "Ga65": 2.698}, "bond_angles_degrees": [81.1, 98.3, 107.7, 109.5, 127.3, 128.4], "iao_charge": 0.54, "iao_charge_in_the_clean_stack": 0.84}, {"atom": "Ga33", "bonds_angstrom": {"N35": 1.979, "N18": 1.998, "N62": 2.105, "Ga34": 2.752}, "bond_angles_degrees": [97.5, 97.7, 97.8, 104.8, 113.1, 145.0], "iao_charge": 0.54, "iao_charge_in_the_clean_stack": 0.85}, {"atom": "Ga65", "bonds_angstrom": {"N83": 1.981, "N84": 1.981, "N67": 2.069, "Ga49": 2.698}, "bond_angles_degrees": [98.0, 98.6, 101.8, 102.5, 109.7, 144.0], "iao_charge": 0.54, "iao_charge_in_the_clean_stack": 0.85}, {"atom": "Ga34", "bonds_angstrom": {"N23": 1.971, "N36": 1.973, "N55": 2.083, "Ga33": 2.752}, "bond_angles_degrees": [96.2, 99.5, 101.9, 103.0, 111.8, 143.3], "iao_charge": 0.54, "iao_charge_in_the_clean_stack": 0.84}], "distances_across_the_defect_angstrom": {"Ga49–Ga65": 2.7, "Ga33–Ga34": 2.75, "Ga49–Ga33": 3.08, "Ga49–Ga34": 3.14, "Ga33–Ga65": 3.19, "Ga65–Ga34": 3.23}, "new_bonds_angstrom": {"Ga33–Ga34": 2.75, "Ga49–Ga65": 2.7}, "largest_move_of_a_host_atom_angstrom": {"within 5 Å": 0.29, "beyond": 0.08}, "localised_orbitals": [{"eV": 2.55, "spin": "both", "filling": 1.0, "share_on_the_near_atoms": 0.83, "largest_shares": {"Ga34": 0.14, "Ga65": 0.14, "Ga33": 0.13, "Ga49": 0.12}}, {"eV": 4.63, "spin": "both", "filling": 0.0, "share_on_the_near_atoms": 0.52, "largest_shares": {"Ga33": 0.1, "Ga34": 0.08, "Ga49": 0.07, "Ga65": 0.06}}, {"eV": 4.79, "spin": "both", "filling": 0.0, "share_on_the_near_atoms": 0.41, "largest_shares": {"Ga65": 0.07, "Ga49": 0.07, "Ga34": 0.05, "Ga33": 0.04}}], "included_correction_for_periodic_images_eV": 0.09, "near_atoms_angstrom": {"Ga49": [-0.03, -1.8, 0.22], "Ga33": [-1.36, 0.67, -1.06], "Ga65": [-0.02, 0.37, 1.83], "Ga34": [1.4, 0.69, -1.06], "N67": [-0.01, 2.44, 1.84], "N55": [3.07, 0.04, -0.01], "N40": [1.52, -2.53, -0.86], "N62": [-3.08, 0.03, -0.02], "N39": [-1.55, -2.52, -0.91], "Ga51": [-0.02, 3.2, 0.03], "N35": [-1.64, 2.62, -0.88], "N36": [1.59, 2.65, -0.95], "N84": [1.61, -0.04, 2.88], "N83": [-1.63, -0.06, 2.89], "N18": [-1.61, 0.01, -2.92], "N23": [1.73, 0.02, -2.88], "N71": [-0.02, -2.72, 1.99]}}, "change of HSE06's formation energy in a cell of twice the area, eV": -0.01, "higher_forms_without_the_electronic_search": {"r²SCAN": [{"eV_higher": 0.15, "net_spin_moment_mu_B": 0, "new_bonds_angstrom": {"Ga33–Ga49": 2.67, "Ga34–Ga65": 2.71}}, {"eV_higher": 0.21, "net_spin_moment_mu_B": 0, "new_bonds_angstrom": {"Ga33–Ga65": 2.67, "Ga34–Ga49": 2.71}}]}}], "to_add_to_HSE06's_formation_energies_eV": {"with N from GaN that is in equilibrium with the element Ga": -1.12}, "HSE06's levels beyond that range, without the electronic search, eV": {"−1/−2": 4.2}, "charges_tried_and_not_held": {"HSE06": {"+2": "the charge or a change of bonds went elsewhere in the stack"}, "r²SCAN": {"+3": "a hole lay in the stack's own filled states, wholly or in part", "+2": "the charge or a change of bonds went elsewhere in the stack", "−4": "an electron lay in the stack's own empty states, wholly or in part"}}, "agreement_of_the_functionals": {"formation_energies_of_one_sign": "3 of 3"}, "run_times": ["r²SCAN relaxation in our DFT code (298 atoms): 88 s on 16 vCPUs (AMD EPYC).", "search of the defect's forms with the learned potential PET-MAD, 2 runs (297 atoms): 285 to 396 s each on 16 vCPUs (Intel Xeon).", "r²SCAN single point with a search for lower states in our DFT code (298 atoms): 146 s on 16 vCPUs (AMD EPYC).", "r²SCAN rough single points on the proposed forms in our DFT code, 4 runs (297 atoms): 97 to 229 s each on 16 vCPUs (AMD EPYC 9755, Intel Xeon 6975P-C, Intel Xeon Platinum 8488C).", "r²SCAN relaxation in our DFT code, 24 runs (297 atoms): 12 to 27 s each on one H100.", "relaxations with a learned potential, and not DFT, 6 runs (297 atoms): 7 to 13 s each on one shared H100.", "r²SCAN single point with a search for lower states in our DFT code, 3 runs (297 atoms): 12 to 17 s each on one H100.", "HSE06 relaxation in our DFT code (298 atoms): 22 s on one H200.", "HSE06 single point with a search for lower states in our DFT code (298 atoms): 43 s on one H200.", "HSE06 relaxation in our DFT code, 8 runs (297 to 595 atoms): 18 to 89 s each on one H100.", "HSE06 single point with a search for lower states in our DFT code, 7 runs (297 atoms): 41 to 69 s each on one H100.", "HISS single point with a search for lower states in our DFT code, 3 runs (297 atoms): 56 to 62 s each on one H100.", "HISS single point with a search for lower states in our DFT code (298 atoms): 59 s on one H200.", "TASK single point with a search for lower states in our DFT code, 3 runs (297 atoms): 13 to 19 s each on one H100.", "TASK single point with a search for lower states in our DFT code (298 atoms): 153 s on 16 vCPUs (AMD EPYC).", "HSE06 relaxation in our DFT code (596 atoms): 509 s on 60 vCPUs (AMD EPYC)."]}